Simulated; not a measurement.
{"step": "BH3* → BH2* + H*", "covered_by": "B*, 24 in the cell, or 23.6 a nm²", "face": "Ru(0001)", "about": "Part of a network of reactions for the thermal atomic layer deposition of Ru on itself. The slab was cut from the crystal at rev-vdW-DF2's lattice (a = 2.711, c = 4.276 Å), and is 6.4 Å thick, with its lowest 50% of atoms held. In rev-vdW-DF2's tests of this slab with Cl, CO and an adatom, a finer k-mesh than the energies' moved an energy of adsorption by up to 0.01 eV (0.5%), a wider cell (where the site was the same) by 0.01 eV (0.6%), and more held layers by 0.07 eV (3.3%), where the percentages are of those energies' mean size.", "method": "Plane-wave PAW DFT in our DFT code. rev-vdW-DF2 made the structures and vibrations, from starts that learned potentials proposed, and r²SCAN+rVV10, optB88-vdW and RPBE are single points on those structures. optB88-vdW is close kin to rev-vdW-DF2, so their agreement shows little. RPBE has no dispersion, so it binds large fragments too weakly, to the slab and to each other. A star marks what is adsorbed. Energies are electronic, with no zero-point energy unless they say so. PET-MAD ran with D3 dispersion. The slab is Ru64, with its lowest 32 atoms held, in a cell of 1.02 nm² by 25 Å, with a dipole correction. Its k-mesh is 2×2 shifted for structures and 3×3 shifted for energies, which are extrapolated from a Gaussian smearing of 0.2 eV. Each energy had a search for lower electronic states. rev-vdW-DF2's also tested for a magnet, and the other methods have spin only where it found one. In a bond or a structure the slab's atoms are marked (s) and the layer's (l), and z is from the slab's highest atom under the layer alone. Atoms count as bonded within 1.22 times the sum of their covalent radii plus 0.1 Å, and hollows of different stacking aren't told apart. Wavenumbers are with the slab held still, so by the reduced mass the stretch of a bond to one of its atoms is too low, by up to about half where that atom is much the lighter. The layer is held still too, so the stretch of a heavy atom's bond to one of its light atoms can be several times too low. The layer serves as the surface. Its atoms stay near their places in the lowest arrangement found in which all touch the slab, and none of the slab's moves by over about 1.8 Å. Each energy is taken against that layer alone. Whatever the equation names is added to the whole layer. Whether such a layer would form, or last at a process's temperature, isn't tested here. Each reactant and product is at its lowest found, in a cell of its own with the whole layer.", "the_layer_alone_in_rev-vdW-DF2": {"copies_by_their_bonds": {"B to 3 Ru": 14, "B to 2 Ru": 7, "B to 1 Ru": 3}, "contacts_of_bonding_length_between_copies": {"B–B": 40}}, "search": "The learned potential PET-MAD began 18 scans and 40 guesses with the bonds half made, and refined the lowest. DFT tried 3 of its lowest paths, and a lower one may exist. Moves between sites are taken to be faster than the step.", "known_errors": ["Against 15 barriers of small molecules on Ru, Rh, Ir and NiAl, derived from measurements (three are those of functionals that match molecular beams, one of them RPBE), the mean absolute error was 0.41 eV (46% of the mean size) in rev-vdW-DF2, 0.50 (55%) in r²SCAN+rVV10, 0.35 (39%) in optB88-vdW and 0.16 (18%) in RPBE. On average rev-vdW-DF2 put the 7 from the gas 0.56 eV (77%) too low, the 5 splittings on the surface 0.29 eV (31%) too low and the 3 recombinations 0.28 eV (22%) too high. In rev-vdW-DF2, 29 differences between them of over 0.2 eV (0.87 on average) were 58% off, and 86% had the right sign. So rev-vdW-DF2 missed our pass mark (0.2 eV and 25%, with differences under 50% off and 85% right in sign). RPBE met it. Trends between faces are barely tested. No measured case had a halogen, a precursor or a large ligand, or was on Mo or a silicide.", "That check is of clean faces. Among spectators only two values were checked, water's binding among O on Ru and CO's barrier to burning among O on Rh (with 0.44 of a layer, against the measured 0.5), and the mean absolute error was 0.18 eV (20% of the mean size) in rev-vdW-DF2, 0.33 (37%) in r²SCAN+rVV10, 0.18 (21%) in optB88-vdW and 0.27 (30%) in RPBE. These are too few for a pass.", "A lower arrangement may exist. A fragment that is no step's reactant has seldom had such a start.", "Of 161 random states and tops on covered faces, a search twice as long from another seed found one lower by over 0.1 eV for 29 (18%), by 1.12 eV at most, and only a higher one for 25. It found one for 1 of the 2 that had none.", "In 14 random cases with no spin in the narrower cells, VASP's r²SCAN+rVV10 gave the saddles' heights over their two ends within 0.008 eV of this program's on average (1.0% of their mean size), and 0.04 eV at worst."], "outcome": "The top is a saddle that was converged on DFT's forces, with a negative curvature along its mode. DFT relaxations from its two sides gave the structures before and after it. Those could stop at 0.05 eV/Å, so either may be a shelf and no true minimum.", "top_above_the_reactants_eV": {"covered": {"r²SCAN+rVV10": 0.45, "optB88-vdW": 0.28, "RPBE": 0.21}, "clean": {"r²SCAN+rVV10": 0.28, "optB88-vdW": 0.32, "RPBE": 0.33}}, "top_above_the_free_molecule_eV": {"covered": {"r²SCAN+rVV10": -1.6, "optB88-vdW": -1.54, "RPBE": -1.26, "signs": "agree"}, "clean": {"rev-vdW-DF2": -2.7, "r²SCAN+rVV10": -3.06, "optB88-vdW": -2.44, "RPBE": -2.04}}, "top_above_the_products_eV": {"covered": {"r²SCAN+rVV10": 0.98, "optB88-vdW": 0.78, "RPBE": 0.7}, "clean": {"rev-vdW-DF2": 0.23, "r²SCAN+rVV10": 0.23, "optB88-vdW": 0.21, "RPBE": 0.21}}, "reaction_energy_eV": {"covered": {"r²SCAN+rVV10": -0.53, "optB88-vdW": -0.5, "RPBE": -0.49, "signs": "agree"}, "clean": {"rev-vdW-DF2": 0.08, "r²SCAN+rVV10": 0.05, "optB88-vdW": 0.11, "RPBE": 0.12}}, "rise_of_the_top_from_the_clean_face_eV": {"r²SCAN+rVV10": 1.46, "optB88-vdW": 0.9, "RPBE": 0.78, "signs": "agree"}, "rates": {"about": "By transition-state theory, at kT/h over the highest in free energy of the top and the two sides, with no tunnelling, diffusion or count of equivalent paths. Where two fragments meet, a constant is per site, and is to be multiplied by both coverages. The adsorbate's atoms vibrate harmonically on a rigid slab, with imaginary modes and those under 50 cm⁻¹ raised to that, which understates the entropy of what is loosely bound. They leave out the layer's own vibrations and the entropy of its arrangements.", "°C": [200, 300, 400], "forward": {"rev-vdW-DF2_zero_point_change_to_the_top_eV": -0.02, "rev-vdW-DF2_prefactor_over_the_top_at_300_°C_per_s": "4.3e+12", "log10_rate_constant_per_s": {"rev-vdW-DF2": [9.5, 10.1, 10.5], "r²SCAN+rVV10": [8.0, 8.8, 9.4], "optB88-vdW": [9.9, 10.4, 10.7], "RPBE": [10.6, 10.9, 11.2], "range": [2.6, 2.1, 1.8], "range_without_RPBE": [1.9, 1.6, 1.3]}}, "backward": {"rev-vdW-DF2_zero_point_change_to_the_top_eV": 0.0, "rev-vdW-DF2_prefactor_over_the_top_at_300_°C_per_s": "4.8e+12", "log10_rate_constant_per_s": {"rev-vdW-DF2": [3.3, 5.0, 6.1], "r²SCAN+rVV10": [2.3, 4.1, 5.4], "optB88-vdW": [4.4, 5.8, 6.9], "RPBE": [5.2, 6.5, 7.5], "range": [2.9, 2.4, 2.1], "range_without_RPBE": [2.1, 1.7, 1.5]}}, "from_the_gas": {"about": "Of an ideal gas that is trapped at every collision, and then either leaves or takes this step, on 15 sites a nm².", "collisions_per_site_and_s_at_10_Pa": [22000.0, 20000.0, 18000.0], "log10_chance_per_collision": {"rev-vdW-DF2": [0.0, 0.0, 0.0], "r²SCAN+rVV10": [0.0, 0.0, 0.0], "optB88-vdW": [0.0, 0.0, 0.0], "RPBE": [0.0, 0.0, 0.0], "range": [0.0, 0.0, 0.0], "range_without_RPBE": [0.0, 0.0, 0.0]}}}, "in_rev-vdW-DF2": {"apart": {"BH3*": "B to 2 B; H to 1 B", "BH2*": "B to 3 B", "H*": "H to 2 B"}, "along_the_path": {"before": {"eV_against_the_top_on_the_structures_mesh": -0.08, "parting_B1–H4_Å": 1.37, "bonded": "B to 2 B; H to 1 B"}, "top": {"eV_against_the_top_on_the_structures_mesh": 0.0, "parting_B1–H4_Å": 1.45, "bonded": "B to 2 B; H to 1 B"}, "after": {"parting_B1–H4_Å": 2.55, "bonded": "B to 2 B; H to 1 B"}}, "at_the_top": {"bonds_to_the_slab_Å": {"B1–B(l)": [1.78, 1.79], "H4–B(l)": [1.28]}, "own_bonds_Å": {"B1–H2": 1.2, "B1–H3": 1.2, "B1–H4": 1.45}, "bader_charge_e": -0.21, "bader_charges_e": {"B1": 1.4, "H2": -0.55, "H3": -0.54, "H4": -0.53}, "work_function_eV": {"the_layer_alone": 5.31, "with_it": 5.24}, "wavenumbers_cm-1": "166 309 502 557 681 811 919 1084 1180 2054 2477 2554", "structure_Å": "B1 0.00 0.00 3.07; H2 0.33 1.03 3.59; H3 0.25 -1.04 3.61; H4 -1.41 -0.03 3.38; B(l) -1.51 0.12 2.11; B(l) -0.03 0.02 1.29"}}, "doubts": ["Some of these results are doubtful; see the notes after them."], "notes_on_the_results": {"doubts": ["BH3* moves an atom of the slab or the layer by 1.21 Å, so it doesn't simply lie on the face as that was cut.", "On a rigid slab the saddle has no imaginary mode, so its lowest one is left out of the rates."]}, "run_times": ["a search for a fragment's layers with the learned potential PET-MAD (88 atoms): 1,464 s on 16 vCPUs (AMD EPYC).", "anneals by molecular dynamics, and relaxations with a learned potential, and not DFT (88 atoms): 87 s on one shared H100.", "relaxations with a learned potential, and not DFT (88 atoms): 2 s on one shared H100.", "rev-vdW-DF2 relaxation of a slab in our DFT code, 5 runs (88 atoms): 61 to 117 s each on 16 vCPUs (AMD EPYC).", "rev-vdW-DF2 single point on a slab in our DFT code, with a search for lower electronic states, 4 runs (88 to 92 atoms): 57 to 430 s each on 16 vCPUs (AMD EPYC, Intel Xeon).", "a search for a fragment's poses with the learned potential PET-MAD (92 atoms): 266 s on 16 vCPUs (Intel Xeon).", "a search for a step's saddles with the learned potential PET-MAD (92 atoms): 583 s on 16 vCPUs (AMD EPYC).", "rev-vdW-DF2 search for a saddle and its ends in our DFT code, with the learned potential PET-MAD choosing the steps (92 atoms): 943 s on 16 vCPUs (AMD EPYC).", "r²SCAN+rVV10 single point on a slab in our DFT code, with a search for lower electronic states, 2 runs (88 to 92 atoms): 136 to 493 s each on 16 vCPUs (AMD EPYC, Intel Xeon).", "optB88-vdW single point on a slab in our DFT code, with a search for lower electronic states, 2 runs (88 to 92 atoms): 52 to 227 s each on 16 vCPUs (Intel Xeon).", "RPBE single point on a slab in our DFT code, with a search for lower electronic states, 2 runs (88 to 92 atoms): 54 to 123 s each on 16 vCPUs (AMD EPYC, Intel Xeon).", "rev-vdW-DF2 force constants of an adsorbate by finite differences in our DFT code (92 atoms): 1,173 s on 16 vCPUs (Intel Xeon)."]}